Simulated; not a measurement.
{"formula": "Sc3NiIr2Al3", "space_group": "P-62m", "property": "Mössbauer parameters", "of": {"nucleus": "193Ir"}, "method": {"name": "r²SCAN", "program": "dft", "known_error": "These runs use's own PAW data, which differ from the ground state's."}, "notes": ["Spin–orbit coupling is left out, which can move the gradients at and beside Ir. In our tests it moved some heavy elements' by next to nothing, and Bi's in Bi₂Se₃ by over half."], "structure": {"cell": {"a": 6.773, "c": 3.735}, "sites": [["Sc", "3f", 0.4078, 0, 0], ["Ni", "1a", 0, 0, 0], ["Ir", "2d", "1/3", "2/3", 0.5], ["Al", "3g", 0.7588, 0, 0.5]], "relaxed_in": "r²SCAN", "starting_structure": "a calculated one from the Open Quantum Materials Database"}, "values": {"sites": {"Ir": {"isomer_shift_mm_per_s": 2.11, "quadrupole_splitting_mm_per_s": 4.0, "Vzz_1e21_V_per_m2": 25.9, "asymmetry": 0, "Vzz_axis": "along c"}}}, "ground_state": {"method": "r²SCAN", "program": "dft", "energy_above_hull_meV_per_atom": 64, "magnetic_order": "none"}, "notes_on_the_results": {"notes": ["The parameters are for atoms at rest. Velocities are for the γ ray of 73 keV. The splitting has the sign of eQVzz, for the ground level's tabulated quadrupole moment Q of +751 mb (Stone, IAEA, INDC(NDS)-0833, 2021).", "By Löwdin's projections in the DFT code, Ir's d orbitals hold 8.23 electrons, and dxy + dx²−y² − (dxz + dyz)/2 − dz² is −0.07, with z along the axis of Vzz. These counts move charge from anions to cations, so they compare only between sites with like neighbours, and to about 0.03 electron. A positive imbalance makes Vzz more positive, but uneven p orbitals, which aren't counted, often outweigh it.", "The isomer shift is against Ir metal, from the density at the nucleus by a straight line that is fitted to the measured shifts of 7 sites. So few sites make the known error itself unsure, and five of them are complex ions, which we calculated in salts of our own choice."]}, "run_times": {"this_property": ["r²SCAN single point with electric field gradients (9 atoms, 3,168 k-points): 94 s on 4 vCPUs (Intel Xeon).", "r²SCAN single point with electric field gradients on a coarser k-mesh as a check (9 atoms, 1,700 k-points): 35 s on 4 vCPUs (Intel Xeon).", "r²SCAN single point (9 atoms, 896 k-points): 23 s on 4 vCPUs (Intel Xeon).", "Together these used 10 vCPU-minutes."]}}